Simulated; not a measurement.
{"formula": "Rb2MgBe2Se4", "space_group": "C2/m", "property": "spin–orbit splittings at the band edges", "method": {"name": "r²SCAN with spin–orbit coupling", "program": "dft", "known_error": "In our tests on 11 semiconductors with no atom heavier than tellurium, r²SCAN's split-off energies were typically 5% under the measured ones (in Carrier and Wei, arXiv:cond-mat/0403409), while its gaps are usually too narrow, and its spin splittings have had only one test against measurement (Sakano et al., arXiv:1205.3005)."}, "notes": ["The bands, and so the gap, were made self-consistent with spin–orbit coupling, with no atom moved.", "The crystal has an inversion, which with time reversal keeps every level twofold, so no band's spins are split.", "Coordinates of k are in the reciprocal axes of the conventional cell.", "The remaining notes are on the crystal's structure and ground state.", "The gap in r²SCAN is typically 20 to 30% too narrow, by our tests."], "values": {"r²SCAN_gap_without_the_coupling_eV": 3.2, "r²SCAN_gap_with_the_coupling_eV": 3.2, "valence_top_at": "near k = (0.11, 0, −0.22)", "conduction_bottom_at": "Γ", "valence_spin_splitting_meV": 0, "valence_spin_splitting_coefficient_α_eV_Å": 0, "conduction_spin_splitting_meV": 0, "conduction_spin_splitting_coefficient_α_eV_Å": 0}, "structure": {"cell": {"a": 15.083, "b": 3.852, "c": 7.878, "beta": 108.5}, "sites": [["Rb", "4i", 0.127, 0, 0.5336], ["Mg", "2a", 0, 0, 0], ["Be", "4i", 0.3252, 0, 0.024], ["Se", "4i", 0.2065, 0, 0.1529], ["Se", "4i", 0.4688, 0, 0.2099]], "relaxed_in": "r²SCAN", "starting_structure": "a calculated one from the Alexandria database"}, "ground_state": {"method": "r²SCAN", "program": "dft", "energy_above_hull_meV_per_atom": 31, "magnetic_order": "none"}, "notes_on_the_results": {"notes": ["Without the coupling, neither edge is a threefold level that lies clear of the other bands, so no split-off energy is given."]}, "run_times": {"this_property": ["r²SCAN+SOC single point with band energies (9 atoms, 48 k-points, with a search for the band edges over many further k-points): 17 s on 16 vCPUs (Intel Xeon)."]}}